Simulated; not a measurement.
{"property": "capture of carriers at a defect's level", "host": "wurtzite GaN", "formula": "GaN", "space_group": "P6_3mc", "defect": "P on a site of N", "symbol": "P_N", "level": "(+1/0)", "series": ["Capture at the levels of P_N in wurtzite GaN", "Capture at the (+1/0) level of P_N in wurtzite GaN, alone and with a neighbouring defect", "Capture at the (+1/0) level of defects on a site of N in wurtzite GaN", "Capture at the (+1/0) level of P on an anion's site, in several hosts"], "method": "Every value is calculated by DFT, and not measured, in our plane-wave PAW DFT code. Each is under its method's name: the screened hybrid HSE06; DD-r²SCAN, which is r²SCAN with a share of 1/ε∞ = 0.184 of unscreened exact exchange; the middle-range hybrid HISS; or plain r²SCAN, whose gap is too narrow. The cell has 156 sites, on r²SCAN's lattice, with one mean-value k-point and smooth cutoffs centred on 480 eV (HSE06 and HISS) and 510 eV (DD-r²SCAN and r²SCAN). Each charge's start came from a search of many sites, shapes and spins in r²SCAN and HSE06, on an earlier build. HSE06 relaxed those starts. To find two states that a downhill path joins, one charge's structure is then given the other charge and relaxed. Each method relaxed both states at those spins, and followed each along the line through the minima, with closed shells kept unpolarised. Lower electronic states were searched for at both minima's structures, and not at the other points. The points take a looser SCF tolerance than the default, which moved a test's energy by under 0.2 meV. Where the carrier leaves its orbital on the defect, the difference of the two curves is extended as a straight line. Levels have Kumagai and Oba's correction (Phys. Rev. B 89, 195205), and count from that method's own band edges. The ions beyond the cell are added, as a second vibration that a point charge displaces, to the relaxation energies, Huang–Rhys factors, light, barriers and cross-sections. Cross-sections follow Alkauskas, Yan and Van de Walle (Phys. Rev. B 90, 075202), on each method's anharmonic curves. All take HSE06's electron–phonon coupling with the bands within 26 meV of the edge, uncorrected for the cell's charge, and a point charge's Sommerfeld factor at HSE06's harmonic mean mass. That analysis is by our own code. There is no spin–orbit coupling, dispersion term, vibrational entropy or narrowing of the gap by vibrations.", "lab_check": {"result": "This kind missed most of the marks that were set before it was compared with measurements. Only its levels passed. The figures are HSE06's, mostly for Si, Ge and GaN, and no gate oxide or silicon nitride was checked.", "levels": "Passed in HSE06 and DD-r²SCAN, and missed in the other two. 55 of 57 were found, and missed by 0.13 eV on average (10% of the gap), and by up to 0.67. DD-r²SCAN's missed by 0.13, HISS's by 0.18 and r²SCAN's by 0.28. Differences within a host missed by 0.14 eV, which is 90% of their mean size, though those over 0.2 eV had the right sign in 93% of pairs. The only three in oxides (Ga₂O₃ and ZnO) were all about 0.4 eV too shallow (34 to 71% of their depth). HSE06's gaps of GaN and AlN are 8% too narrow, and the other hybrids' 5 to 16% too wide. Oxides' gaps may be further off.", "relaxation_energies": "Missed. 20 were too large by 0.17 eV on average (53% of the measured mean), as an offset and not a factor, and the other hybrids' were larger still. In GaN about 0.07 eV of that comes from how the measured ones are defined. Changes within a host were good to 28%, and those over 0.1 eV had the right sign in 96% of pairs. Ten phonon energies were 37% too low, largely as they leave out the ions beyond the cell.", "light": "Missed. All 16 energies were too low, by 0.45 eV on average (17%; DD-r²SCAN's missed by 12% and HISS's by 11%) and by up to 1.3 in ZnO, though changes over 0.2 eV within a host all had the right sign. Ten widths in GaN were within 11% on average, but their order was unreliable.", "cross_sections": "Missed badly. 30 of 44 got a value. The 16 that release under three times their relaxation energy were off by a median factor of 10, and by up to 10⁵. The other 14 were off by a median factor of about 6,000, and by up to 10¹⁰ or more, nearly all too low, as were all 7 at attractive centres.", "barriers": "Missed. The cross-sections' own had a value for only 11, which missed by 0.02 eV on average, or as much as their size. Of the 16 classical barriers on the curves, 8 were under 0.1 eV, and the rest were 0.12 to 2.3 eV. So a high barrier or a small cross-section here doesn't show that the real capture is slow."}, "known_error": "A random sample, of 69 levels of 25 defects, was repeated in HSE06 in a cell about twice as large, at one k-point. In gaps over 2 eV the levels moved by 0.3% of the gap on average, the relaxation energies by 1.5% of their mean and the barriers by 5% of theirs. In narrower gaps those were 1.3%, 7% and 27%, the last mostly in a few cases. Cross-sections typically moved under twofold, but at worst by over 10⁵ (in Ge). By the later, fuller set of those repeats, about one in nine distances between the minima, and one in seven Huang–Rhys factors, moved by 10% or more. Searching 26 crossings in all coordinates changed their barriers by about 20% of their mean, and lowered 5 by over 0.1 eV. In a small cell, VASP's HSE06 repeated 172 sums of the two relaxation energies to 0.3% of their mean in the wider gaps, and to 0.5% in the narrower. In one more it ended in another electronic state, and was 55% higher. A barrier that rests on an extended curve is rough. Searching 61 defects again, with three times the random moves, found a lower state at 7 of their 183 stable charges (4%).", "definitions": "Q is the mass-weighted distance along the straight line from the higher charge's minimum (x = 0) to the lower's (x = 1). A charge's relaxation energy is its energy at the other's structure above its own minimum. Its phonon energy is from the cell's curvature along Q about that minimum, and its Huang–Rhys factor counts the phonons in its relaxation. A barrier on the curves is the least classical energy at which the two states meet, with the carrier at its band's edge. Tunnelling or a crossing off the line can make a real activation energy far lower, and a repulsive centre's field adds to it. Marcus's is (released − λ)²/4λ, for the mean relaxation energy λ, where the two are within twofold. A capture is inverted if it releases more than the final charge's relaxation energy. Light's energies are vertical ones, between the level and that band's edge. They're given where they lie in the gap and both charges keep the carrier on the defect, and don't show that it glows. A width is at half height, for a Gaussian. It takes one vibration along the line for all those in the cell, and so is narrower than they would give wherever soft and stiff ones both take part. A cross-section is for direct capture by many phonons alone, into one final structure, and is the coefficient over √(3kT/m), with the density-of-states mass. It leaves out capture through excited or hydrogen-like states, other vibrations, Auger capture and light, so a real one can be far larger. The carrier is taken to be in its band, though many oxides trap holes by themselves. A host's atom between the sites, with an empty site beside it, has sometimes just swung aside by about 1 Å, with its bonds whole. A small v is a vacancy.", "notes_with_values_in_HSE06_unless_they_name_another_method": ["Some of these results are doubtful; see the notes after them."], "band_gap_eV": {"HSE06": 3.21, "DD-r²SCAN": 3.69, "HISS": 4.06, "r²SCAN": 2.36}, "level_above_valence_band_eV": {"HSE06": 0.17, "DD-r²SCAN": 0.36, "HISS": 0.35, "r²SCAN": -0.08}, "distance_between_the_minima_u½Å": {"HSE06": 1.22, "DD-r²SCAN": 1.25, "HISS": 1.41, "r²SCAN": 0.66}, "longest_move_of_an_atom_Å": {"HSE06": 0.07, "DD-r²SCAN": 0.07, "HISS": 0.1, "r²SCAN": 0.03}, "part_of_each_relaxation_energy_from_ions_beyond_the_cell_eV": 0.14, "states": [{"charge": 1, "net_spin_μB": 1, "structure_in_HSE06": "One P lies on a 4-fold site of N, with 4 Ga at 2.23 to 2.29 Å.", "relaxation_is_a_rough_one_from_an_extended_curve_in": "HSE06 and DD-r²SCAN", "relaxation_energy_eV": {"HSE06": 0.32, "DD-r²SCAN": 0.33, "HISS": 0.44, "r²SCAN": 0.19}, "phonon_energy_meV": {"HSE06": 33, "DD-r²SCAN": 33, "HISS": 36, "r²SCAN": 28}, "Huang_Rhys_factor": {"HSE06": 7.0, "DD-r²SCAN": 7.3, "HISS": 9.7, "r²SCAN": 3.1}}, {"charge": 0, "net_spin_μB": 0, "structure_in_HSE06": "One P lies on a 4-fold site of N, with 4 Ga at 2.20 to 2.22 Å.", "relaxation_energy_eV": {"HSE06": 0.42, "DD-r²SCAN": 0.44, "HISS": 0.57, "r²SCAN": 0.22}, "phonon_energy_meV": {"HSE06": 40, "DD-r²SCAN": 41, "HISS": 44, "r²SCAN": 38}, "Huang_Rhys_factor": {"HSE06": 8.5, "DD-r²SCAN": 8.9, "HISS": 11.0, "r²SCAN": 3.5}}], "electron_capture": {"reaction": "P_N(+1) + e⁻ → P_N(0)", "centre": "attractive", "energy_released_eV": {"HSE06": 3.05, "DD-r²SCAN": 3.33, "HISS": 3.71, "r²SCAN": 2.44}, "barrier_rests_on_an_extended_curve_in": "r²SCAN", "barrier_on_the_curves_eV": {"HSE06": "over 2.5", "DD-r²SCAN": "over 2.5", "HISS": "over 2.5", "r²SCAN": "over 2.5"}, "Marcus's_barrier_eV": {"HSE06": "over 2.5", "DD-r²SCAN": "over 2.5", "HISS": "over 2.5", "r²SCAN": "over 2.5"}, "emitted_light_eV": {"HSE06": 2.63, "DD-r²SCAN": 2.89, "HISS": 3.14, "r²SCAN": 2.23}, "its_width_at_0_K_eV": {"HSE06": 0.38, "DD-r²SCAN": 0.39, "HISS": 0.43, "r²SCAN": 0.31}, "doubts_on_the_cross_section": "In HSE06 the capture releases over three times its relaxation energy, where one vibration gives far too little, and other routes usually take over. The coupling along the line is very weak, as it is where symmetry forbids it, so other vibrations, or a band just past the edge, may carry the capture. An attractive centre often captures much faster through its hydrogen-like states.", "direct_multiphonon_cross_section_at_300_K_cm²": {"HSE06": "under 1e-24", "DD-r²SCAN": "under 1e-24", "HISS": "under 1e-24", "r²SCAN": "under 1e-24"}, "in_HSE06": {"coupling_eV_per_u½Å": 0.0015, "coupling_taken_at": "P_N(+1)", "Sommerfeld_factor_at_300_K": 7.4}}, "hole_capture": {"reaction": "P_N(0) + h⁺ → P_N(+1)", "centre": "neutral", "energy_released_eV": {"HSE06": 0.17, "DD-r²SCAN": 0.36, "HISS": 0.35, "r²SCAN": -0.08}, "barrier_rests_on_an_extended_curve_in": "HSE06 and DD-r²SCAN", "barrier_on_the_curves_eV": {"HSE06": 0.02, "DD-r²SCAN": 0.0, "HISS": 0.01, "r²SCAN": 0.1}, "Marcus's_barrier_eV": {"HSE06": 0.03, "DD-r²SCAN": 0.0, "HISS": 0.01, "r²SCAN": 0.1}, "absorbed_light_that_frees_the_carrier_eV": {"HSE06": 0.59, "DD-r²SCAN": 0.8, "HISS": 0.92, "r²SCAN": 0.14}, "doubts_on_the_cross_section": "A value over 3.2e-14 cm² passes what s-wave scattering allows at 300 K, so it only shows that the capture is very fast.", "direct_multiphonon_cross_section_at_300_K_cm²": {"HSE06": 4.6e-14, "DD-r²SCAN": 1e-13, "HISS": 1e-13}, "its_range_among_the_hybrids_in_decades": 0.3, "in_HSE06": {"coupling_eV_per_u½Å": 0.12, "coupling_taken_at": "P_N(+1)", "Sommerfeld_factor_at_300_K": 1.0, "coefficient_at_300_K_cm³_per_s": 4.7e-07, "cross_section_cm²": {"150 K": 7.1e-14, "450 K": 3.5e-14}, "its_activation_energy_near_300_K_eV": -0.02}}, "agreement_between_methods": {"the_level_lies": {"in the gap's lower half": "HSE06, DD-r²SCAN and HISS", "outside the gap": "r²SCAN"}, "the_lower_barrier_on_the_curves_is": {"the hole's": "HSE06, DD-r²SCAN, HISS and r²SCAN"}, "the_electron's_capture_is": {"inverted": "HSE06, DD-r²SCAN, HISS and r²SCAN"}, "the_hole's_capture_is": {"not inverted": "HSE06, HISS and r²SCAN", "inverted": "DD-r²SCAN"}, "range_of_λ_among_the_hybrids_as_percent_of_its_mean": 32}, "atoms_in_HSE06": {"orbital_that_takes_the_carrier": "By Löwdin's projections at x = 0.5 and one k-point, which can make like atoms differ, it has 29% on P1 (mostly p), 8% on N2 (mostly p) and 7% on N1 (mostly p), and 14% on the half of the atoms that is furthest from the defect.", "bonds_and_near_distances_that_change_most_Å_from_+1_to_0": ["Ga4–P1 2.295 → 2.205", "Ga3–P1 2.253 → 2.205", "Ga6–N2 1.974 → 1.927", "N1–Ga5 1.964 → 1.927", "Ga4–N4 1.904 → 1.939", "Ga4–N3 1.902 → 1.933"], "columns": "atom | place at x = 0, in Å from the defect's middle | move to x = 1, in Å | moments at x = 0 and 1, in μB | Bader charges likewise", "nearest_atoms": ["P1 | 0.00 0.00 0.00 | 0.01 0.02 0.02 | 0.32 0.00 | -0.93 -1.14", "Ga1 | 0.03 -2.08 0.79 | -0.02 0.03 -0.02 | 0.01 0.00 | 1.53 1.52", "Ga2 | 0.01 0.01 -2.23 | 0.00 0.01 0.04 | 0.01 0.00 | 1.55 1.53", "Ga3 | -1.79 1.11 0.80 | 0.00 -0.06 -0.03 | 0.04 0.00 | 1.53 1.52", "Ga4 | 1.84 1.10 0.81 | -0.03 -0.05 -0.04 | 0.07 0.00 | 1.53 1.52", "N1 | -3.20 0.03 0.04 | -0.06 0.00 0.00 | 0.09 0.00 | -1.64 -1.68", "N2 | 3.22 0.02 0.04 | 0.06 0.01 0.00 | 0.10 0.00 | -1.63 -1.68", "N3 | 1.63 2.83 0.04 | 0.02 0.01 0.01 | 0.05 0.00 | -1.65 -1.68", "N4 | 1.63 0.95 2.70 | 0.01 0.00 0.00 | 0.04 0.00 | -1.66 -1.68", "Ga5 | -4.81 0.94 0.68 | -0.02 -0.01 0.00 | 0.01 0.00 | 1.68 1.69", "Ga6 | 4.84 0.95 0.69 | 0.01 0.00 0.00 | 0.01 0.00 | 1.68 1.69"]}, "curves_in_HSE06": {"columns": "x | Q in u½Å | the cell's energy in eV above its own minimum, of P_N(+1) | of P_N(0). Brackets mark a point that the curve leaves out, as one charge's electrons are changing their state there or before it, and a dash one that wasn't obtained.", "points": ["-3.59 | -4.39 | 2.591 | 5.166", "-2.63 | -3.21 | 1.395 | 3.342", "-1.73 | -2.11 | 0.603 | 1.953", "-0.87 | -1.06 | 0.151 | 0.945", "0.00 | 0.00 | 0.000 | 0.278", "0.25 | 0.31 | 0.012 | 0.158", "0.50 | 0.61 | 0.045 | 0.071", "0.75 | 0.92 | 0.098 | 0.018", "1.00 | 1.22 | (0.168) | 0.000", "1.70 | 2.08 | (0.434) | 0.145", "2.42 | 2.96 | – | 0.608", "3.14 | 3.84 | – | 1.409", "3.88 | 4.74 | – | 2.610"]}, "host_crystal": {"primitive_cell_Å": ["3.1839 0.0000 0.0000", "-1.5920 2.7574 0.0000", "0.0000 0.0000 5.1846"], "supercell_matrix": [[3, -1, 1], [-2, -3, 2], [1, -2, -2]], "nearest_image_Å": 12.6, "means_over_directions_in_r²SCAN": {"optical_permittivity": 5.43, "static_permittivity": 9.95, "mean_longitudinal_optical_phonon_meV": 91}, "masses_of_one_band_and_valley_in_HSE06": {"electron": {"density_of_states": 0.2, "harmonic_mean": 0.2}, "hole": {"density_of_states": 1.4, "harmonic_mean": 0.51}}}, "notes_on_the_results": {"notes_with_values_in_HSE06_unless_they_name_another_method": ["In r²SCAN the level lies outside the gap, so one of the two charges would give up its carrier to a band.", "In r²SCAN the carrier's orbital reaches across much of the cell, so its values may depend on the cell's size."]}, "run_times": ["HSE06 relaxation and search for lower electronic states in our DFT code, 3 runs (156 atoms): 18 to 32 s each on one H200.", "HSE06 in our DFT code: both charges' relaxations, the points of both curves, and the searches for lower electronic states (156 atoms): 158 s on one H200.", "HSE06 relaxation of the perfect supercell, and band edges in the primitive cell, in our DFT code (156 atoms): 19 s on one H200.", "HSE06 electron–phonon couplings with the band edges in our DFT code (156 atoms): 125 s on one H200.", "DD-r²SCAN in our DFT code: both charges' relaxations, the points of both curves, and the searches for lower electronic states (156 atoms): 207 s on one H200.", "DD-r²SCAN relaxation of the perfect supercell, and band edges in the primitive cell, in our DFT code (156 atoms): 17 s on one H200.", "HISS in our DFT code: both charges' relaxations, the points of both curves, and the searches for lower electronic states (156 atoms): 313 s on one H200.", "HISS relaxation of the perfect supercell, and band edges in the primitive cell, in our DFT code (156 atoms): 28 s on one H200.", "r²SCAN in our DFT code: both charges' relaxations, the points of both curves, and the searches for lower electronic states (156 atoms): 343 s on 32 vCPUs (AMD EPYC).", "r²SCAN relaxation of the perfect supercell, and band edges in the primitive cell, in our DFT code (156 atoms): 12 s on one H200."]}